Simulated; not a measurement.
{"molecule": "RuCp(dmpd)", "what": "The cross section and rate for the ionisation of (cyclopentadienyl)(2,4-dimethylpentadienyl)ruthenium by electrons, with its polarisability, in the gas", "formula": "C12H16Ru", "ligands": {"Cp": "cyclopentadienyl", "dmpd": "2,4-dimethylpentadienyl"}, "about": "Each species is calculated as one molecule in vacuum, in its lowest form found. Molecules are chosen to fill series, and some have never been made.", "series": ["The ions of Ru(dmpd)X, in the gas", "The ions of RuCpX, in the gas", "The ions of RuCp₂₋ₙ(dmpd)ₙ, in the gas"], "method": {"structure": "The lowest form found of the neutral, a singlet, from starts that the learned potential OrbMol-v2 proposed. It was relaxed in ωB97X-D3(BJ), in PySCF.", "cross_section": "The binary-encounter-Bethe (BEB) model of Kim and Rudd (Phys. Rev. A 50, 3954), a formula with no fitted constant, on the binding and kinetic energies of Hartree–Fock orbitals from PySCF 2.15.1. Those are in def2-TZVP. The level with the largest share (63%) of the orbital that ωB97X-D3(BJ)'s ion lacks is moved to ωB97M-V's vertical ionisation energy, as is any that lies above that, and the others keep Hartree–Fock's energies, which are often too deep. The rates depend strongly on those levels, so they're rougher than the peak. It's the total over all the ions that a collision gives, but leaves out excitation followed by autoionisation. Orbitals of like energies are listed together. Atoms beyond Ne have that basis uncontracted, and SBKJC core potentials, after Huo and Kim (Chem. Phys. Lett. 319, 576). Ionisation from those cores is left out.", "on_G₀W₀'s_levels": "The same sum, on ωB97X-D3(BJ)'s orbitals in that basis, with their binding energies from PySCF's G₀W₀ (density-fitted, by analytic continuation), and with no level moved. Each estimates a band of the photoelectron spectrum, without spin–orbit coupling, though beyond about 20 eV a real band often breaks up into satellites. Levels that DFT puts deeper than 40 eV only keep DFT's energies, and are marked so. A level's make-up is Löwdin's, in the free atoms' orbitals.", "dipole_and_polarisability": "ωB97M-V without its VV10 term, in PySCF, with all electrons in x2c-TZVPPall and diffuse functions. The polarisability is the electronic part alone, from the dipole in small static fields."}, "checks_against_measurements": ["On 1 measured peak cross section of a transition metal's compound, BEB on Hartree–Fock's levels is off by 0.30 Å² (2.0%), but that is too few to judge. BEB on G₀W₀'s levels is off by 9.7%.", "The rates, and the cross sections away from the peak, aren't checked.", "On 23 measured first photoelectron bands of transition metals' compounds (mostly closed shells), G₀W₀ is off by a mean of 0.25 eV (2.6%) and at most 0.7 eV, which passes the limit of 5% that was set beforehand. Their deeper levels aren't checked.", "On 16 measured polarisabilities (of hydrides, halides, three metallocenes and OsO4), ωB97M-V is off by a mean of 0.31 Å³ (3.6%), which passes the limit of 6% that was set beforehand, as do its trends. It had no case like this one, so this counts as unchecked."], "vertical_ionisation_energy_eV": {"ωB97M-V": 7.05, "PBE0-D3(BJ)": 6.99, "r²SCAN-D4": 6.99, "B2GP-PLYP-D3(BJ)": 7.23}, "Hartree–Fock_orbitals_[binding_eV,kinetic_eV,electrons]": [[8.1, 33.7, 2], [8.8, 36.4, 2], [9.6, 51.4, 2], [9.6, 61.3, 2, "moved to the ionisation energy"], [10.1, 42.6, 2], [10.2, 58.1, 2], [10.5, 38.5, 2], [11.9, 31.0, 2], [13.1, 34.6, 2], [14.0, 32.0, 2], [14.0, 35.5, 2], [14.2, 29.7, 2], [14.4, 36.0, 4], [14.6, 29.0, 2], [15.2, 29.1, 2], [15.2, 32.8, 6], [15.7, 27.7, 2], [16.0, 26.1, 2], [16.6, 30.1, 2], [17.6, 28.7, 2], [19.0, 31.7, 2], [19.5, 27.1, 2], [20.2, 35.7, 4], [21.1, 37.2, 2], [25.0, 37.5, 4], [25.6, 36.0, 2], [26.3, 41.3, 4], [28.8, 38.5, 2], [30.6, 39.4, 2], [31.9, 38.5, 2], [59.3, 59.6, 6], [86.7, 37.2, 2], [305.7, 435.9, 24]], "BEB_cross_section_Å²": {"8 eV": 0.177, "10 eV": 1.21, "12 eV": 3.05, "15 eV": 6.2, "20 eV": 13.1, "30 eV": 23.3, "50 eV": 31.9, "70 eV": 33.7, "100 eV": 32.8, "200 eV": 26.1, "500 eV": 15.3, "1000 eV": 9.31}, "its_peak": {"eV": 74, "Å²": 33.7}, "BEB_rate_coefficient_for_Maxwellian_electrons_m³_per_s": {"kT = 2 eV": {"value": 1.7e-15, "with_the_methods'_highest_and_lowest_ionisation_energies": [1.6e-15, 1.7e-15]}, "kT = 3 eV": {"value": 9.9e-15, "with_the_methods'_highest_and_lowest_ionisation_energies": [9.7e-15, 1e-14]}, "kT = 5 eV": {"value": 5.3e-14, "with_the_methods'_highest_and_lowest_ionisation_energies": [5.2e-14, 5.3e-14]}, "kT = 10 eV": {"value": 2.5e-13, "with_the_methods'_highest_and_lowest_ionisation_energies": [2.4e-13, 2.5e-13]}}, "on_G₀W₀'s_levels": {"G₀W₀_levels_[binding_eV,kinetic_eV,electrons,make-up]": [[7.2, 47.5, 2, "49% C 2p, 45% Ru 4d"], [7.3, 62.7, 2, "81% Ru 4d"], [8.0, 45.6, 2, "52% C 2p, 40% Ru 4d"], [8.2, 46.4, 2, "51% C 2p, 45% Ru 4d"], [8.5, 43.3, 2, "60% C 2p, 34% Ru 4d"], [9.7, 40.7, 2, "68% C 2p, 26% Ru 4d"], [10.0, 41.2, 2, "70% C 2p, 22% Ru 4d"], [10.9, 32.0, 2, "79% C 2p"], [11.9, 35.7, 2, "71% C 2p, 25% H 1s"], [12.6, 36.5, 2, "70% C 2p, 23% H 1s"], [13.0, 34.4, 6, "70% C 2p, 26% H 1s"], [13.1, 28.6, 2, "82% C 2p"], [13.2, 33.5, 2, "71% C 2p, 24% H 1s"], [13.8, 34.2, 4, "69% C 2p, 25% H 1s"], [14.0, 30.9, 4, "65% C 2p, 28% H 1s"], [14.5, 28.1, 4, "69% C 2p, 21% H 1s"], [15.1, 30.5, 2, "68% C 2p, 24% H 1s"], [15.8, 28.8, 2, "66% C 2p, 23% H 1s"], [16.9, 32.2, 2, "47% C 2p, 31% H 1s"], [17.5, 27.1, 2, "52% C 2p, 29% H 1s"], [17.9, 36.6, 4, "48% C 2p, 25% C 2s"], [18.5, 37.9, 2, "48% C 2p, 27% C 2s"], [21.6, 38.5, 4, "46% C 2s, 26% C 2p"], [22.3, 36.7, 2, "45% C 2s, 27% H 1s"], [22.5, 42.1, 4, "54% C 2s, 29% C 2p"], [24.5, 39.3, 2, "62% C 2s, 21% C 2p"], [25.8, 40.1, 2, "71% C 2s"], [26.8, 39.2, 2, "61% C 2s, 24% C 2p"], [52.3, 59.9, 6, "97% Ru 4p", "DFT's"], [75.8, 37.4, 2, "94% Ru 4s", "DFT's"], [279.8, 435.5, 24, "99% C 1s", "DFT's"]], "BEB_cross_section_Å²": {"8 eV": 0.278, "10 eV": 1.99, "12 eV": 4.27, "15 eV": 8.72, "20 eV": 17.1, "30 eV": 28.8, "50 eV": 37.8, "70 eV": 39.4, "100 eV": 37.9, "200 eV": 29.8, "500 eV": 17.3, "1000 eV": 10.5}, "its_peak": {"eV": 70, "Å²": 39.4}, "BEB_rate_coefficient_for_Maxwellian_electrons_m³_per_s": {"kT = 2 eV": 2.4e-15, "kT = 3 eV": 1.4e-14, "kT = 5 eV": 7e-14, "kT = 10 eV": 3.1e-13}, "agreement": "Its first level, at 7.23 eV, is 2% above ωB97M-V's vertical ionisation energy without its spin–orbit shift. Its peak is 17% above that on Hartree–Fock's levels, and its rate at kT = 3 eV is 39% above theirs."}, "in_ωB97M-V": {"dipole_moment_D": 1.28, "mean_polarisability_Å³": 24.3}, "atoms_in_ωB97X-D3(BJ)_Å": "Ru 0.000 0.000 0.000; C -1.982 0.415 -0.809; C -1.300 -0.532 -1.646; C -0.145 0.133 -2.177; C -0.124 1.470 -1.682; C -1.260 1.645 -0.836; H -2.902 0.227 -0.255; H -1.624 -1.546 -1.874; H 0.590 -0.310 -2.849; H 0.632 2.223 -1.903; H -1.526 2.555 -0.299; C 1.645 -1.365 0.130; C 2.034 -0.085 0.646; C 3.158 0.696 0.003; C 1.264 0.561 1.667; C -0.025 0.142 2.130; C -0.861 1.141 2.898; C -0.576 -1.119 1.731; H 1.453 -2.209 0.793; H 2.154 -1.657 -0.796; H 4.123 0.424 0.462; H 3.223 0.457 -1.069; H 3.019 1.783 0.109; H 1.561 1.583 1.922; H -0.561 2.179 2.688; H -1.925 1.027 2.639; H -0.765 0.966 3.983; H -1.646 -1.237 1.940; H -0.016 -2.046 1.853", "run_times": ["ωB97X-D3(BJ) relaxations of a neutral species, with its vibrations, and its single points in four functionals and with spin–orbit coupling, and its ions at that structure, its Hartree–Fock orbitals and its dipole in small fields, in PySCF (29 atoms): 2,268 s on 16 vCPUs (AMD EPYC).", "ωB97X-D3(BJ) single points of a neutral and its cation, with the neutral's Hartree–Fock orbitals and G0W0 levels, in PySCF (29 atoms): 634 s on 16 vCPUs (AMD EPYC)."]}